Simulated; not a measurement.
{"formula": "Ta2Co5AlB2", "space_group": "P4/mbm", "property": "magnetic ground state among collinear orders", "method": {"name": "r²SCAN", "program": "dft", "known_error": "On metals of V to Ni other than oxides and halides in our tests, it told rightly whether a magnet has a net moment or is an antiferromagnet in 82 of 96, made strong magnets' net moments 14% too large on average, and gave moments to 13 of 22 that have no magnetic order. Its competing phases and elements may have used any of our builds. Put on one zero, their energies agreed within 0.13 meV per atom in nine of ten, but about one magnetic run in fifty ended in another state."}, "notes": ["The moments are spins alone, and a site's is that within a sphere whose radius is about 0.4 of its atom's shortest bond.", "A label such as Co1 counts that element's sites, in the structure's order.", "The values with spin–orbit coupling rest on a further run, with no atom moved and the spins started along c. All the others leave it out.", "The polarisation is averaged over about 0.1 eV.", "Moments that are too large can reverse the polarisation's sign, as they do in iron.", "r²SCAN puts the magnetic metals Cr, Fe and Co too low in energy beside many of their compounds, so one that has been made can seem unstable, most of all where that element is among its competing phases.", "In our tests r²SCAN made most magnetic metals' net moments too large, a few by over half. A weak moment can be several times too large, and even a large one may not be real."], "caution": "Some of these results are doubtful; see the notes after them.", "structure": {"cell": {"a": 8.683, "c": 2.888}, "sites": [["Ta", "4g", 0.178, 0.678, 0], ["Co", "2c", 0, 0.5, 0.5], ["Co", "8j", 0.0664, 0.2208, 0.5], ["Al", "2a", 0, 0, 0], ["B", "4g", 0.3796, 0.8796, 0]], "relaxed_in": "r²SCAN", "starting_structure": "a calculated one from the Alexandria database"}, "values": {"magnetic_order": "ferromagnetic", "kind_of_order_is_decided_in_this_method": true, "net_moment_μB_per_formula_unit": 4.0, "magnetisation_T": 0.43, "site_moments_μB": {"Ta": 0.09, "Co1": 0.69, "Co2": 0.88, "Al": -0.03, "B": -0.03}, "spin_polarisation_at_fermi_level_percent": 79, "with_spin_orbit": {"sizes_of_spin_moments_μB": {"Co": {"from": 0.69, "to": 0.87}}, "net_spin_moment_μB_per_formula_unit": 3.98}, "without_it_on_the_same_k_points": {"sizes_of_spin_moments_μB": {"Co": {"from": 0.69, "to": 0.88}}, "net_spin_moment_μB_per_formula_unit": 3.99}, "list_of_orders": [{"order": "parallel spins", "energy_meV_per_magnetic_atom": 0}, {"order": "spins opposed in none of the Co1–Co2 pairs at 2.49 Å, none of the Co2–Co2 pairs at 2.61 Å, none at 2.83 Å and all of the Co1–Co1 pairs at 2.89 Å", "energy_meV_per_magnetic_atom": 5.6}, {"order": "spins opposed in half of the Co1–Co2 pairs at 2.49 Å, all of the Co2–Co2 pairs at 2.61 Å, none at 2.83 Å and none of the Co1–Co1 pairs at 2.89 Å", "energy_meV_per_magnetic_atom": 35}, {"order": "spins opposed in all of the Co1–Co2 pairs at 2.49 Å, none of the Co2–Co2 pairs at 2.61 Å, all at 2.83 Å and none of the Co1–Co1 pairs at 2.89 Å", "energy_meV_per_magnetic_atom": 50}]}, "ground_state": {"method": "r²SCAN", "program": "dft", "energy_above_hull_meV_per_atom": 23}, "notes_on_the_results": {"notes": ["By their coarse meshes of k-points, the list's energies can be several meV off.", "This is the lowest state found from 12 collinear starts. The list's distances and energies, per Co, are from rougher runs with fewer k-points, on the structure relaxed from parallel spins. With the two compared states relaxed and with the full k-points, the best other state lies 4.8 meV per Co higher. The list leaves out further states, from +46 up."]}}